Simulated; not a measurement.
{"material": "amorphous Hf₈₂Sc₁₈ oxide", "nominal_atomic_percent": {"Hf": 28.18, "O": 65.64, "Sc": 6.19}, "how_its_cells_were_made": "The learned potential PET-MAD-S 1.6 cooled 6 melts of about 99 atoms (starting temperature 4200 to 4500 K) at 93 to 300 K/ps, with its pressure corrected to DFT's, to 45% of their starting temperature, and then to 300 K in a few ps. VASP, in r²SCAN+rVV10 without spin, then relaxed each glass's atoms and volume at 0 K. Springs kept the hot anions from pairing. So fast a quench leaves more disorder than a real glass has, and the composition may really crystallise or unmix.", "cell": "Number 5 of 6. One cell's values scatter about the glass's.", "atoms_in_the_cell": {"Hf": 28, "O": 65, "Sc": 6}, "structure": {"method": "A learned potential's quench, last relaxed in r²SCAN+rVV10 by our DFT code.", "cubic_cell_side_angstrom": 10.751, "positions_angstrom": {"Hf": [[4.65, 2.18, 10.37], [10.59, 4.49, 2.75], [10.5, 5.97, 6.41], [7.44, 6.2, 2.17], [2.64, 2.44, 2.21], [4.67, 8.04, 0.65], [1.35, 1.3, 4.87], [10.38, 9.23, 5.3], [7.11, 0.55, 5.26], [9.28, 3.02, 7.07], [4.3, 5.65, 8.69], [7.32, 0.96, 8.84], [5.64, 8.81, 7.79], [5.03, 0.33, 2.65], [5.4, 8.0, 3.96], [10.44, 2.42, 10.29], [7.1, 4.28, 9.47], [9.12, 8.35, 8.4], [10.72, 7.9, 1.63], [7.65, 9.36, 0.46], [3.89, 5.1, 5.03], [4.69, 4.68, 1.58], [2.11, 3.7, 7.54], [4.11, 1.09, 7.32], [2.09, 10.47, 10.55], [10.42, 0.28, 1.84], [7.38, 2.41, 1.83], [9.69, 5.84, 10.31]], "O": [[5.76, 7.91, 5.94], [1.11, 2.97, 3.48], [1.03, 2.47, 8.86], [0.16, 4.3, 0.53], [6.77, 10.6, 7.21], [3.1, 8.82, 10.55], [4.42, 9.13, 2.35], [10.53, 5.55, 4.42], [7.23, 2.85, 7.97], [0.15, 0.27, 10.07], [7.69, 5.71, 10.74], [9.19, 3.97, 9.41], [6.46, 0.1, 1.16], [6.25, 5.34, 8.02], [2.59, 2.05, 6.33], [8.93, 3.49, 2.63], [3.62, 7.02, 4.5], [2.35, 5.13, 8.97], [5.89, 5.15, 5.15], [0.16, 4.19, 7.21], [8.2, 10.03, 9.39], [9.21, 9.41, 1.8], [1.99, 5.16, 5.73], [7.28, 7.08, 3.96], [4.0, 7.51, 8.04], [6.76, 7.94, 1.47], [0.28, 8.21, 3.63], [10.67, 1.72, 6.25], [2.25, 10.52, 8.48], [0.0, 0.27, 3.76], [10.39, 9.56, 7.45], [1.48, 10.23, 5.78], [5.39, 1.89, 6.05], [6.72, 1.44, 3.41], [5.14, 6.46, 2.38], [3.02, 3.72, 0.69], [7.35, 7.75, 7.86], [0.67, 6.94, 10.73], [8.64, 10.14, 5.1], [5.26, 0.71, 9.08], [3.64, 4.12, 3.28], [10.02, 6.52, 8.42], [9.46, 6.22, 1.85], [1.41, 6.04, 2.3], [3.47, 0.87, 0.72], [6.64, 4.35, 1.95], [6.84, 2.37, 10.45], [3.18, 1.03, 3.53], [1.08, 7.61, 6.13], [9.03, 1.47, 0.91], [4.07, 4.46, 7.01], [5.87, 8.69, 9.92], [9.12, 7.92, 10.44], [1.06, 9.61, 1.36], [5.02, 2.45, 1.72], [8.01, 2.35, 5.63], [1.02, 1.71, 1.14], [5.74, 10.03, 4.25], [9.23, 7.6, 6.1], [9.31, 1.55, 8.55], [4.13, 9.9, 6.81], [5.19, 4.24, 10.18], [3.57, 2.54, 8.72], [3.93, 6.21, 0.12], [8.53, 4.9, 6.45]], "Sc": [[7.36, 6.62, 6.04], [1.96, 5.48, 0.24], [1.57, 6.77, 4.22], [0.4, 0.58, 7.98], [6.44, 3.62, 6.26], [2.41, 8.92, 7.13]]}}, "density": {"method": "The volume that VASP's r²SCAN+rVV10 gave after the learned potential's quench.", "known_error": "It was 4% from the measured density (root mean square) in 45 oxide glasses and dense films.", "g_per_cm3": 8.43}, "thermal_conductivity": {"method": "Calculated by the harmonic theory of Allen and Feldman, in r²SCAN+rVV10 without spin, by our plane-wave PAW DFT code. That relaxed the cell's atoms again at its volume, to 0.003 eV/Å, and found its force constants by perturbation theory, at 500 eV and Γ. They were interpolated to 4×4×4 wavevectors, with the long-ranged forces of the Born charges. A mode's diffusivity sums its couplings to the others by the heat flux, and we gave that sum's delta function a Gaussian's standard deviation of 1.1 meV, which is four spacings of the lower half of the modes. The modes have Bose–Einstein statistics, and the structure is frozen at every temperature. Anharmonicity, the long free paths of sound waves, any electrons' heat and a film's interfaces are left out.", "known_error": "It usually reads low, and it failed its check on films. For about 55 bulk oxide glasses at room temperature, it gave a median 0.8 of the measured value, and 0.65 to 1.1 for eight in ten. About a quarter of those were measured as diffusivities, which we multiplied by our own heat capacities. For 19 oxide and nitride films the median was 0.8 too, but that range was 0.5 to 1.6, and it predicted the changes between one laboratory's films no better than assuming none. In–Zn and In–Ga–Zn oxides read 0.45 to 0.75, and no oxide of Hf or Zr could be checked. Other temperatures are nearly unchecked, and the cold values can be much lower still, as Si₃N₄'s was at 100 K.", "cautions": ["Some of these results are doubtful; see the notes after them."], "at_300_k_w_per_m_k": 0.834, "along_x_y_and_z_at_300_k_w_per_m_k": [0.844, 0.845, 0.813], "by_temperature_w_per_m_k": {"100 K": 0.416, "150 K": 0.572, "200 K": 0.689, "250 K": 0.774, "300 K": 0.834, "400 K": 0.91, "500 K": 0.952, "600 K": 0.977}, "notes_on_the_results": {"cautions": ["In this cell, some interpolated modes away from Γ are imaginary, and are left out."]}}, "dielectric_response": {"method": "Perturbation theory in r²SCAN+rVV10 by our DFT code, on a shifted 2×2×2 mesh, with the ions' part from the harmonic modes at Γ. One soft mode can dominate that part in a cell.", "known_error": "These weren't themselves checked against measurements. In 356 oxide cells both constants were a median 2% above those of a method in VASP, whose static constant erred by about 25% against measured oxides. That one was 1.6 to 1.8 times too high for five of nine films with much La or Zr, and only 0.4 to 0.6 of the four highest measured constants, those of Nb₂O₅, SrTa₂O₆, LaLuO₃ and a bismuth borate.", "electronic_dielectric_constant": 4.29, "static_dielectric_constant": 23.0, "mean_born_charges_e": {"Hf": 4.96, "O": -2.49, "Sc": 3.88}}, "notes_on_the_results": {"remarks": ["2 of the 6 melts showed Bragg peaks at first, and ended amorphous only when cooled again, faster."]}, "run_times": ["r²SCAN+rVV10 relaxation, perturbation theory with a field and Allen–Feldman sums in our DFT code (99 atoms): 850 s on 16 vCPUs (AMD EPYC)."]}